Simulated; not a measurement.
{"formula": "Y6GaAl2", "space_group": "Immm", "property": "plasma frequency and Fermi velocity", "method": {"name": "r²SCAN", "program": "The DFT code and BoltzTraP2 26.3.1", "known_error": "In our tests on 28 metals, its plasma frequencies missed the measured ones by 13% in the median and were mostly too high, most of all in the magnets Fe and FeSn, at 1.7 and 2.6 times the measured."}, "notes": ["BoltzTraP2 interpolated the bands from 512 irreducible k-points. The sums over the Fermi surface are at 300 K, without spin–orbit coupling. The plasma frequency is Drude's, unscreened. All electrons are taken to have one mean free path λ, which isn't calculated. Correlations that make electrons heavier are left out."], "values": {"plasma_frequency_eV": 1.13, "rms_fermi_velocity_1e5_m_per_s": 1.69, "resistivity_times_mean_free_path_1e-16_ohm_m2": 71.1, "lowest_plasma_frequency_eV": 1.05, "highest_plasma_frequency_eV": 1.22, "resistivity_times_mean_free_path_along_best_axis_1e-16_ohm_m2": 60.3, "resistivity_times_mean_free_path_along_worst_axis_1e-16_ohm_m2": 79.7}, "structure": {"cell": {"a": 9.679, "b": 9.836, "c": 10.455}, "sites": [["Y", "8l", 0, 0.2917, 0.3239], ["Y", "8m", 0.1951, 0, 0.2469], ["Y", "8n", 0.1762, 0.2654, 0], ["Ga", "2a", 0, 0, 0], ["Ga", "2c", 0.5, 0.5, 0], ["Al", "4e", 0.357, 0, 0], ["Al", "4j", 0.5, 0, 0.3778]], "relaxed_in": "r²SCAN", "starting_structure": "a calculated one from the Alexandria database"}, "ground_state": {"method": "r²SCAN", "program": "dft", "energy_above_hull_meV_per_atom": 43, "magnetic_order": "none"}, "notes_on_the_results": {"notes": ["The plasma frequency is 1.22 eV along c, 1.10 along a and 1.05 along b, with a root mean square of 1.13. On their own k-mesh, these sums have 0.47 states per eV and atom at the Fermi level.", "The resistivity times λ is 60.3 × 10⁻¹⁶ Ω m² along c, 76.6 along a and 79.7 along b, with a harmonic mean of 71.1."]}, "run_times": {"this_property": ["r²SCAN single point with band energies, 7 runs (18 atoms, 96 k-points): from 13 s (bands at 38 k-points) to 58 s (bands at 512 k-points) on 16 vCPUs (AMD EPYC), summing to 3.8 min.", "BoltzTraP2, band interpolation and Boltzmann transport, 4 runs (18 atoms, 11 bands): from 2 s (38 irreducible k-points) to 3 s (512 irreducible k-points) on 4 vCPUs (AMD EPYC), summing to 9 s.", "Together these used 61 vCPU-minutes."]}}